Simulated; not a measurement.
{"formula": "Ba2AuZn4Ge3", "space_group": "P-4m2", "property": "Bader charges", "method": {"name": "r²SCAN, with Bader's analysis of the density", "program": "our DFT code", "known_error": "In our tests on over 100 crystals, our DFT code's and VASP's mean charges of an element differed by 0.01 e in the median, and by about 0.3 e at most, in perchlorates, where our DFT code's match a calculation with all the electrons."}, "notes": ["Sites are numbered by element in the order of the structure's list, and are given only where an element's atoms differ by 0.05 e or more.", "A Bader charge is not an oxidation state: in a salt it's usually smaller, and in an alloy it also counts how the atoms share the space.", "Our own script averages the atoms' charges, and gives any maximum of the density on a bond between two like atoms of a non-metal or metalloid to those atoms.", "Electrons between the atoms, as in an electride, count as an atom's unless the density has a maximum there.", "The values leave out spin–orbit coupling."], "structure": {"cell": {"a": 4.58, "c": 10.398}, "sites": [["Ba", "2g", 0, 0.5, 0.2519], ["Au", "1a", 0, 0, 0], ["Zn", "1c", 0.5, 0.5, 0.5], ["Zn", "1d", 0, 0, 0.5], ["Zn", "2g", 0, 0.5, 0.8761], ["Ge", "1b", 0.5, 0.5, 0], ["Ge", "2g", 0, 0.5, 0.6293]], "relaxed_in": "r²SCAN", "starting_structure": "a calculated one from the Alexandria database"}, "values": {"mean_charges_e": {"Ba": 1.25, "Au": -0.79, "Zn": 0.15, "Ge": -0.77}, "charges_of_unlike_sites_e": {"Zn1": 0.12, "Zn2": 0.12, "Zn3": 0.17, "Ge1": -0.53, "Ge2": -0.89}, "mean_basin_volumes_Å3": {"Ba": 25.5, "Au": 25.5, "Zn": 16.7, "Ge": 25.0}}, "ground_state": {"method": "r²SCAN", "program": "our DFT code", "energy_above_hull_meV_per_atom": 29, "magnetic_order": "none"}, "run_times": {"this_property": ["Our DFT code, r²SCAN single point with Bader charges (10 atoms, 384 k-points): 42 s on 4 vCPUs (AMD EPYC)."]}}